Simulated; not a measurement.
{"formula": "MgZnSe2", "space_group": "P-4m2", "property": "barrier to an ion's migration", "of": {"ion": "Mg", "charge": 2, "mechanism": "interstitial", "path": "the easiest"}, "method": {"name": "HSE06 in a supercell, on paths from nudged elastic bands in the learned potential PET-MAD", "program": "The DFT code, with UPET 0.3.1 and ASE 3.30 for the paths", "known_error": "In our tests on 21 barriers of charged defects in insulators, nearly all of them vacancies, HSE06 missed the measured one by 0.16 eV on average and was too low in 17, where r²SCAN missed by 0.13 eV."}, "notes": ["The barrier is the least energy, above the lowest form of one isolated interstitial, at which the hops that were found join into an endless path. The energy to make the interstitial, its binding to other defects, and zero-point motion are left out.", "The potential's own values, the hops' lengths, the neighbours at the saddle and the size corrections come from structures that the learned potential PET-MAD relaxed and DFT didn't. The potential was trained on r²SCAN, and has no notion of charge.", "Each energy has its own size correction, for the strain between the defect and its periodic copies, which the potential finds in a cell of 256 atoms.", "HSE06 samples the supercell's whole zone with one special k-point.", "The search follows a limited number of forms and hops, and can miss a lower path.", "Fixed settings of the search for hops, unless a run says otherwise: BFGS relaxes the defect's forms to 0.015 eV/Å or for 150 steps, whichever comes first. A band starts with 5 to 9 images between its ends, and has springs of 1 eV/Å² and the improved tangent. FIRE moves it to 0.3 eV/Å or for 25 steps, and then, with its top image climbing and looser limits for the others, to 0.04 eV/Å or for 80 steps. A band that passes a resting place is split there. A top image that hasn't settled is then moved on its own, by BFGS. A hop is given up if its ends relax to other places, if over 0.12 eV/Å is left on its top image, or if an atom jumps over 2.2 Å between images. In a larger cell BFGS relaxes each form and saddle to 0.01 eV/Å or for 110 steps, with a saddle kept from moving along its band. Any band still running 120 minutes into the search is stopped, and so is any relaxation at 180 minutes.", "Fixed settings of DFT's correction of a hop: it takes up to 10 quasi-Newton steps, which start from the potential's force constants and move no atom over 0.2 Å. They end once the next is predicted to change the energy by under 0.02 eV, or 0.06 after the last that is allowed, and that change is added. A saddle whose first forces reach 0.15 eV/Å (rms) is also tested by a step off it, if any step is left. HSE06 takes its own such steps after the semilocal functional's, from that one's geometry and force constants wherever it has settled the cell.", "The remaining notes are on the crystal's structure and ground state.", "The gap in r²SCAN+rVV10 is typically 20 to 30% too narrow, by our tests."], "caution": "The crystal's structure or ground state is in some doubt; see the notes after the results.", "structure": {"cell": {"a": 4.08, "c": 5.817}, "sites": [["Mg", "1a", 0, 0, 0], ["Zn", "1c", 0.5, 0.5, 0.5], ["Se", "2g", 0, 0.5, 0.2629]], "relaxed_in": "r²SCAN+rVV10", "starting_structure": "an ordered model of a disordered alloy, made by putting other elements into a structure from the Materials Project or the Crystallography Open Database and relaxing it with the learned potential PET-OMat"}, "values": {"barrier_eV": 0.64, "path_crosses_the_crystal": "in the ab plane", "hops_calculated_in_DFT": [{"between": "form C and form C", "atoms_move_by_Å": [2.55, 2.55], "saddle_above_the_lowest_form_eV": 0.64}, {"between": "form C and form C", "atoms_move_by_Å": [2.55, 2.55], "saddle_above_the_lowest_form_eV": 0.72}], "energy_above_the_lowest_form_eV": {"form A": 0.0, "form B": 0.19}, "neighbours_of_the_ion_that_moves_farthest": {"at_the_limiting_saddle": "3 Se at 2.46 to 2.62 Å and 2 Zn at 3.02 to 3.11 Å", "nearest_other_atom_there": "Mg at 3.19 Å", "nearest_Se_there_had_they_not_moved": "2.32 to 2.68 Å"}, "size_correction_in_the_barrier_eV": -0.06, "by_the_learned_potential_alone": {"barrier_eV": 0.73, "energies_along_the_limiting_hop_without_size_correction_eV": [0.36, 0.55, 0.76, 0.79, 0.79, 0.8, 0.78, 0.56, 0.36], "limiting_hop_bows_by_Å": 0.0}}, "ground_state": {"method": "r²SCAN+rVV10", "program": "dft", "energy_above_hull_meV_per_atom": 30, "magnetic_order": "none"}, "notes_on_the_results": {"notes": ["The supercell has 64 atoms and repeats every 11.6 Å, with the crystal's lattice held. The interstitial is made by adding Mg²⁺, against a uniform background charge, so no polaron goes with it. The lattice is r²SCAN+rVV10's, and HSE06's own could give another barrier. Nothing is added to HSE06 for the dispersion forces that the ground state's method has. The potential has no notion of charge, so its own energies may be those of another charge.", "As the potential relaxes it, without DFT, the interstitial can rest in several forms. Form A is at (0.00, 0.00, 0.50), with 4 Se at 2.48 Å and 4 Zn at 3.07 Å. Form B, which is 0.11 eV higher, is at (0.50, 0.50, 0.00), with 4 Se at 2.53 Å and 2 Zn at 3.04 Å. Form C, which is 0.34 eV higher, is at (0.50, 0.00, 0.26), with 6 Se at 2.72 to 2.89 Å and 2 Zn at 2.75 Å.", "For the lowest interstitial, the limiting saddle, the other form and the other saddle, DFT's energy is that of a structure which the potential relaxed and DFT didn't, since DFT's forces on it were already small.", "For comparison, r²SCAN+rVV10 by the DFT code puts the limiting saddle 0.65 eV above the same form of the interstitial, with the same correction for the cell's size, where HSE06 has 0.64. The semilocal functional's forces were already small for the interstitial and the saddle, which it left as the potential had relaxed them.", "On the interstitial and the saddle as the potential had relaxed them, HSE06 found forces of 0.05 and 0.06 eV/Å (rms), so small that the gain from relaxing was only estimated.", "HSE06's barrier was sought only for the easiest path. In the semilocal functional, the easiest path takes 0.65 eV, and joining hops into one network in all three directions takes 0.85 eV, by a calculation that rests partly on structures which only the potential relaxed.", "In the supercell the potential has 0.80 eV for the saddle that limits its own easiest path, and on the same structures, with no atom moved, a second potential, PET-OMat, has 0.54 eV.", "The remaining notes are on the crystal's structure and ground state.", "Another structure of this formula, one from Alexandria in space group Pna2_1, lies 6 meV per atom below the crystal."]}, "run_times": {"this_property": ["HSE06 single point, 5 runs: from 8 s (4 atoms, 64 k-points) to 93 s (65 atoms, 1 k-point, charged cell) on 16 vCPUs (AMD EPYC), summing to 5.7 min.", "r²SCAN+rVV10 single point, 5 runs: from 4 s (4 atoms, 64 k-points) to 32 s (65 atoms, 1 k-point, charged cell) on 4 vCPUs (AMD EPYC), summing to 2.0 min.", "The learned potential PET-MAD, relaxations and nudged elastic bands for an interstitial's hops (65 atoms, at least 4 paths, minima and saddles relaxed again with 257 atoms): 1.9 min on 16 vCPUs (AMD EPYC).", "The learned potential PET-MAD, finite-difference Hessian to precondition DFT's steps, 4 runs (65 atoms): 37 to 49 s each on 4 vCPUs, summing to 2.8 min.", "Together these used 2.4 vCPU-hours."]}}